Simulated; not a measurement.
{"formula": "NdP", "space_group": "Fm-3m", "property": "surface energy and work function", "of": {"face": "(1 0 0)", "termination": "NdP, with NdP at 2.95 Å beneath it as cut"}, "method": {"name": "r²SCAN on a slab", "program": "our DFT code", "known_error": "In our r²SCAN tests, work functions were 0.2 eV too low on average and up to 0.7 (37 faces of 16 crystals), and five elements' mean surface energies within 21% of measurement; compounds' are untested."}, "notes": ["The surface stress is rough: in our test on one face of a metal, it went from 0.8 to 1.9 N/m with the mesh and the thickness.", "The cut breaks 11.5 Nd–P (2.95 Å) bonds per nm², for the two new faces together.", "The slab is bare and stoichiometric. A learned potential (PET-OMat) chose its cut and starting positions, from which r²SCAN relaxed it. A reconstruction may have been missed, and no other thickness was tried.", "The remaining notes are on the crystal's structure and ground state.", "Nd is calculated as trivalent, with its 4f electrons held in the core, so their moment and levels are left out. Its PAW file is pslibrary's, regenerated with an added f projector that was set by agreement with VASP."], "values": {"surface_energy_J_per_m2": 0.74, "work_function_eV": 3.86, "tensile_surface_stress_averaged_over_directions_N_per_m": 1.1, "outer_atoms_move_out_from_slab_middle_A": {"Nd": -0.1, "P": -0.01}}, "structure": {"cell": {"a": 5.907}, "sites": [["Nd", "4a", 0, 0, 0], ["P", "4b", 0.5, 0.5, 0.5]], "relaxed_in": "r²SCAN", "starting_structure": "a measured one from the Crystallography Open Database", "slab": {"atoms": 10, "thickness_A": 14.8, "surface_cell": {"a": 4.18, "b": 4.18, "gamma": 90.0}}}, "ground_state": {"method": "r²SCAN", "program": "our DFT code", "energy_above_hull_meV_per_atom": 0, "magnetic_order_without_4f_moments": "none"}, "run_times": {"this_property": ["The learned potential PET-OMat, first guess at the structure, which DFT may not use (2 atoms): 9 s on 4 vCPUs (Intel Xeon).", "The learned potential PET-OMat, screening and relaxations of candidate slabs, 3 runs (at most 112 atoms): from 18 s (1 face) to 30 s (7 faces) on 16 vCPUs, summing to 71 s.", "Our DFT code, r²SCAN relaxation in a fixed cell, 5 runs (cell with vacuum): from 9 s (10 atoms, 81 k-points, 4 steps) to 42 s (28 atoms, 35 k-points, 4 steps) on 16 vCPUs (Intel Xeon), summing to 2.2 min.", "Our DFT code, r²SCAN single point, 5 runs: from 19 s (10 atoms, 169 k-points, cell with vacuum) to 59 s (4 atoms, 2,080 k-points) on 4 vCPUs (Intel Xeon), summing to 3.4 min.", "Our DFT code, r²SCAN single point, 4 runs (cell with vacuum): from 14 s (14 atoms, 130 k-points) to 57 s (28 atoms, 70 k-points) on 16 vCPUs (Intel Xeon), summing to 2.7 min.", "Our DFT code, r²SCAN single point with band energies (28 atoms, 70 k-points, bands at 22 k-points, cell with vacuum): 79 s on 16 vCPUs (Intel Xeon).", "Together these used 2.2 vCPU-hours.", "These runs were for 5 cuts of its faces together."]}}